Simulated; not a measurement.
{"formula": "SrCa2", "space_group": "P4/nmm", "property": "electric field gradients and quadrupole couplings", "method": {"name": "r²SCAN", "program": "dft", "known_error": "In our tests on 74 crystals, none a known magnet or with a U, 83 quadrupole couplings lay typically 10% from the measured ones, but small ones can be far off, and in four salts with nearly degenerate d orbitals Fe's Mössbauer splittings were mostly 1.6 to 3 times too large."}, "notes": ["The gradients are for atoms at rest. Vzz is the tensor's principal value of largest size. A coupling is the size of eQVzz/h, for the isotope's tabulated quadrupole moment Q (Stone, IAEA, INDC(NDS)-0833, 2021). A site's number counts its element's sites in the structure's order.", "The gradients are those of the magnetic state, whose order, uneven filling of the orbitals or slight distortion can give a site a gradient or an asymmetry that the structure's symmetry forbids. Where it makes a site's atoms differ, the largest is given. An NQR line leaves out the hyperfine field of that order, which would split it."], "caution": "Some of these results are doubtful; see the notes after them.", "structure": {"origin_choice": 2, "cell": {"a": 4.085, "c": 17.039}, "sites": [["Sr", "2c", 0.25, 0.25, 0.0955], ["Ca", "2c", 0.25, 0.25, 0.4234], ["Ca", "2c", 0.25, 0.25, 0.7311]], "relaxed_in": "r²SCAN", "starting_structure": "a calculated one from the Alexandria database"}, "values": {"sites": {"Sr": {"Vzz_1e21_V_per_m2": -1.15, "asymmetry": 0.0, "isotope": "87Sr", "quadrupole_coupling_size_MHz": 8.48, "highest_NQR_line_MHz": 1.41}, "Ca1": {"Vzz_1e21_V_per_m2": 0.09, "asymmetry": 0.0, "Vzz_axis": "along c", "isotope": "43Ca", "quadrupole_coupling_size_MHz": 0.088, "highest_NQR_line_MHz": 0.019}, "Ca2": {"Vzz_1e21_V_per_m2": -0.01}}}, "ground_state": {"method": "r²SCAN", "program": "dft", "energy_above_hull_meV_per_atom": 19, "magnetic_order": "ferromagnetic", "kind_of_order_is_decided_in_this_method": false}, "notes_on_the_results": {"notes": ["At Ca1, a coarser mesh of k-points changes the gradient by 23%.", "At Ca2, a coarser mesh of k-points changes the gradient by 183%.", "At Sr, a coarser mesh of k-points may change the gradient by up to a quarter, or by 0.04 × 10²¹ V/m² where it is small.", "At Ca2 the asymmetry comes out as 0.00, with Vzz along c, and 43Ca's coupling and highest NQR line as 0.0085 and 0.0018 MHz. Only Vzz is given as a value, and it shows only that the gradient is near zero, since in a metal so small a one may be mostly the k-mesh's noise.", "The remaining notes are on the crystal's structure and ground state.", "The magnetic order is undecided, since a rougher run with opposed spins, which are slight within the atomic spheres, ended near or below parallel spins and wasn't followed up. DFT often gives a metal weak moments that the real one lacks, so this one's may not be real."]}, "run_times": {"this_property": ["r²SCAN single point with electric field gradients, 2 runs (6 atoms, spin-polarised): 14 s (676 k-points) and 27 s (1,452 k-points) on 16 vCPUs (AMD EPYC)."]}}